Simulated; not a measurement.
{"series": "Core levels after a step on amorphous InGaZnO₄ with 6.9 OH per nm²: first a precursor of Si binds at O–H and loses Cl as HCl; and in this step the grafted group loses Cl as HCl to another O–H", "what_changes": "the rest of the precursor", "about": "These values are gathered from the members' own records, and the series may have further members that aren't given here. A pair of members is compared in the methods that have both. The methods disagree on it if two put it in opposite orders, each by more than any stated margin, and it's otherwise too close to tell if one is within that margin. Signs are counted likewise. A percentage is null where the mean size is within the margin. Agreement between methods doesn't show that they're right.", "quantities": [{"quantity": "Si 2p3/2 binding energy from the clean face's vacuum level, in eV", "methods_and_checks": ["Plane-wave PAW DFT in VASP 6.6.1, as the difference of total energies with and without a core hole, corrected on a surface for the hole's periodic images. Each functional takes the same structure, which r²SCAN+rVV10 in our DFT code relaxed, mostly from a learned potential's proposal. Each element's binding energies are tied to one measured line, so the functionals' agreement on their size shows little, and it's their changes between members that test them. The runs have a frozen core, and on our test molecules r²SCAN's 2p shifts of Al, Si, P and S were on average 6 to 7% larger than all-electron PySCF's, by up to 0.6 eV, and some metals' were off by as large a share or more. A small shift whose initial- and final-state parts nearly cancel can be off by a larger one. A member with unlike atoms of an element gives the sort that its note names. Unless the quantity names an element, that atom can be of another element from one member to the next, as the one that binds comes first. Outside metals each face has its own zero, its vacuum level, so a change of binding energy between faces includes that of their potentials, and spectra wouldn't show it as it stands. Members can differ in their site and coverage, and their own records have the known errors."], "members": [{"member": "SiCl₄", "note": "2p3/2 of Si in Cl2Si, bonded to 2 Cl, and to 2 O of the surface; its sort is unchecked against measurements", "r²SCAN": 107.44, "HSE06": 107.55, "PBEsol": 107.18}, {"member": "SiHCl₃", "note": "2p3/2 of Si in ClHSi, bonded to H and Cl, and to 2 O of the surface; its sort is unchecked against measurements", "r²SCAN": 106.86, "HSE06": 106.96, "PBEsol": 106.66}, {"member": "Si₂Cl₆", "note": "2p3/2 of Si in Cl4Si2, bonded to Cl and Si, and to 2 O of the surface; its sort is unchecked against measurements", "r²SCAN": 106.68, "HSE06": 106.82, "PBEsol": 106.49}], "agreement": {"margin": 0.1, "all methods": {"on_each_member's_sign": {"agree": 3, "disagree": 0}, "on_each_pair's_order": {"agree": 3, "disagree": 0}}, "HSE06 against r²SCAN": {"on_each_member's_sign": {"agree": 3, "disagree": 0}, "on_each_pair's_order": {"agree": 3, "disagree": 0}, "mean_difference": 0.117, "mean_absolute_difference_as_percent_of_the_mean_size": 0.1, "mean_absolute_difference_in_changes_between_members_as_percent_of_their_mean_size": 5.3}, "PBEsol against r²SCAN": {"on_each_member's_sign": {"agree": 3, "disagree": 0}, "on_each_pair's_order": {"agree": 3, "disagree": 0}, "mean_difference": -0.217, "mean_absolute_difference_as_percent_of_the_mean_size": 0.2, "mean_absolute_difference_in_changes_between_members_as_percent_of_their_mean_size": 9.2}}}, {"quantity": "Cl 2p3/2 binding energy from the clean face's vacuum level, in eV", "methods_and_checks": ["Plane-wave PAW DFT in VASP 6.6.1, as the difference of total energies with and without a core hole, corrected on a surface for the hole's periodic images. Each functional takes the same structure, which r²SCAN+rVV10 in our DFT code relaxed, mostly from a learned potential's proposal. Each element's binding energies are tied to one measured line, so the functionals' agreement on their size shows little, and it's their changes between members that test them. The runs have a frozen core, and on our test molecules r²SCAN's 2p shifts of Al, Si, P and S were on average 6 to 7% larger than all-electron PySCF's, by up to 0.6 eV, and some metals' were off by as large a share or more. A small shift whose initial- and final-state parts nearly cancel can be off by a larger one. A member with unlike atoms of an element gives the sort that its note names. Unless the quantity names an element, that atom can be of another element from one member to the next, as the one that binds comes first. Outside metals each face has its own zero, its vacuum level, so a change of binding energy between faces includes that of their potentials, and spectra wouldn't show it as it stands. Members can differ in their site and coverage, and their own records have the known errors."], "members": [{"member": "SiCl₄", "note": "2p3/2 of Cl in Cl2Si, bonded to Si; its sort is unchecked against measurements", "r²SCAN": 204.84, "HSE06": 204.89, "PBEsol": 204.77}, {"member": "SiHCl₃", "note": "2p3/2 of Cl in ClHSi, bonded to Si; its sort is unchecked against measurements", "r²SCAN": 204.52, "HSE06": 204.54, "PBEsol": 204.43}, {"member": "Si₂Cl₆", "note": "2p3/2 of Cl in Cl4Si2, bonded to Si; its sort is unchecked against measurements", "r²SCAN": 205.22, "HSE06": 205.28, "PBEsol": 205.11}], "agreement": {"margin": 0.1, "all methods": {"on_each_member's_sign": {"agree": 3, "disagree": 0}, "on_each_pair's_order": {"agree": 3, "disagree": 0}}, "HSE06 against r²SCAN": {"on_each_member's_sign": {"agree": 3, "disagree": 0}, "on_each_pair's_order": {"agree": 3, "disagree": 0}, "mean_difference": 0.0433, "mean_absolute_difference_as_percent_of_the_mean_size": 0.0, "mean_absolute_difference_in_changes_between_members_as_percent_of_their_mean_size": 5.7}, "PBEsol against r²SCAN": {"on_each_member's_sign": {"agree": 3, "disagree": 0}, "on_each_pair's_order": {"agree": 3, "disagree": 0}, "mean_difference": -0.09, "mean_absolute_difference_as_percent_of_the_mean_size": 0.0, "mean_absolute_difference_in_changes_between_members_as_percent_of_their_mean_size": 5.7}}}, {"quantity": "shift from the substrate's own line, of a surface atom that the species has changed, in eV", "methods_and_checks": ["Plane-wave PAW DFT in VASP 6.6.1, as the difference of total energies with and without a core hole, corrected on a surface for the hole's periodic images. Each functional takes the same structure, which r²SCAN+rVV10 in our DFT code relaxed, mostly from a learned potential's proposal. Each element's binding energies are tied to one measured line, so the functionals' agreement on their size shows little, and it's their changes between members that test them. The runs have a frozen core, and on our test molecules r²SCAN's 2p shifts of Al, Si, P and S were on average 6 to 7% larger than all-electron PySCF's, by up to 0.6 eV, and some metals' were off by as large a share or more. A small shift whose initial- and final-state parts nearly cancel can be off by a larger one. A member with unlike atoms of an element gives the sort that its note names. Unless the quantity names an element, that atom can be of another element from one member to the next, as the one that binds comes first. Outside metals each face has its own zero, its vacuum level, so a change of binding energy between faces includes that of their potentials, and spectra wouldn't show it as it stands. Members can differ in their site and coverage, and their own records have the known errors."], "members": [{"member": "SiCl₄", "note": "1s of surface O bonded to Ga, and to Si of the species; its sort is unchecked against measurements", "r²SCAN": 1.5, "HSE06": 1.53, "PBEsol": 1.39}, {"member": "SiHCl₃", "note": "1s of surface O bonded to Ga, and to Si of the species; its sort is unchecked against measurements", "r²SCAN": 1.44, "HSE06": 1.47, "PBEsol": 1.35}, {"member": "Si₂Cl₆", "note": "1s of surface O bonded to Ga, and to Si of the species; its sort is unchecked against measurements", "r²SCAN": 1.44, "HSE06": 1.47, "PBEsol": 1.32}], "agreement": {"margin": 0.1, "all methods": {"on_each_member's_sign": {"agree": 3, "disagree": 0}, "on_each_pair's_order": {"agree": 0, "disagree": 0, "too_close_to_tell": 3}}, "HSE06 against r²SCAN": {"on_each_member's_sign": {"agree": 3, "disagree": 0}, "on_each_pair's_order": {"agree": 0, "disagree": 0, "too_close_to_tell": 3}, "mean_difference": 0.03, "mean_absolute_difference_as_percent_of_the_mean_size": 2.1, "mean_absolute_difference_in_changes_between_members_as_percent_of_their_mean_size": null}, "PBEsol against r²SCAN": {"on_each_member's_sign": {"agree": 3, "disagree": 0}, "on_each_pair's_order": {"agree": 0, "disagree": 0, "too_close_to_tell": 3}, "mean_difference": -0.107, "mean_absolute_difference_as_percent_of_the_mean_size": 7.3, "mean_absolute_difference_in_changes_between_members_as_percent_of_their_mean_size": null}}}]}